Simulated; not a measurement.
{"formula": "Nb13In3", "space_group": "Amm2", "property": "Bader charges", "method": {"name": "r²SCAN, with Bader's analysis of the density", "program": "our DFT code", "known_error": "In our tests on over 100 crystals, our DFT code's and VASP's mean charges of an element differed by 0.01 e in the median, and by about 0.3 e at most, in perchlorates, where our DFT code's match a calculation with all the electrons."}, "notes": ["Sites are numbered by element in the order of the structure's list, and are given only where an element's atoms differ by 0.05 e or more.", "A Bader charge is not an oxidation state: in a salt it's usually smaller, and in an alloy it also counts how the atoms share the space.", "Our own script averages the atoms' charges, and gives any maximum of the density on a bond between two like atoms of a non-metal or metalloid to those atoms.", "Electrons between the atoms, as in an electride, count as an atom's unless the density has a maximum there."], "values": {"mean_charges_e": {"Nb": 0.14, "In": -0.59}, "charges_of_unlike_sites_e": {"Nb1": 0.06, "Nb2": 0.12, "Nb3": 0.19, "Nb4": 0.06, "Nb5": 0.19, "Nb6": 0.15, "Nb7": 0.15, "In1": -0.51, "In2": -0.63}, "mean_basin_volumes_Å3": {"Nb": 18.1, "In": 21.4}}, "structure": {"cell": {"a": 6.851, "b": 9.261, "c": 9.43}, "sites": [["Nb", "2a", 0, 0, 0], ["Nb", "2a", 0, 0, 0.4898], ["Nb", "2b", 0.5, 0, 0.0039], ["Nb", "4c", 0.2442, 0, 0.2463], ["Nb", "4d", 0, 0.2381, 0.2422], ["Nb", "4e", 0.5, 0.2381, 0.2409], ["Nb", "8f", 0.2455, 0.2439, 0.9975], ["In", "2b", 0.5, 0, 0.4905], ["In", "4c", 0.2477, 0, 0.7493]], "relaxed_in": "r²SCAN", "starting_structure": "a calculated one from the Alexandria database"}, "ground_state": {"method": "r²SCAN", "program": "our DFT code", "energy_above_hull_meV_per_atom": 53, "magnetic_order": "none"}, "run_times": {"this_property": ["Our DFT code, r²SCAN single point with Bader charges (16 atoms, 288 k-points): 51 s on 16 vCPUs (Intel Xeon)."]}}